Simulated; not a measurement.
{"formula": "Ti2CSe", "space_group": "R3m", "property": "electric field gradients and quadrupole couplings", "method": {"name": "r²SCAN", "program": "dft", "known_error": "In our tests on 74 crystals, 83 quadrupole couplings of various elements lay typically 10% from the measured ones, and within 25% four times in five, though small ones can be far off."}, "notes": ["The gradients are for atoms at rest. Vzz is the tensor's principal value of largest size. A coupling is the size of eQVzz/h, for the isotope's tabulated quadrupole moment Q (Stone, IAEA, INDC(NDS)-0833, 2021). A site's number counts its element's sites in the structure's order."], "caution": "Some of these results are doubtful; see the notes after them.", "values": {"sites": {"Ti1": {"Vzz_1e21_V_per_m2": 1.38, "asymmetry": 0.0, "Vzz_axis": "along c", "isotope": "49Ti", "quadrupole_coupling_size_MHz": 8.22, "highest_NQR_line_MHz": 1.76}, "Ti2": {"Vzz_1e21_V_per_m2": 1.86, "asymmetry": 0.0, "Vzz_axis": "along c", "isotope": "49Ti", "quadrupole_coupling_size_MHz": 11.1, "highest_NQR_line_MHz": 2.38}, "C": {"Vzz_1e21_V_per_m2": 0.27, "asymmetry": 0.0}, "Se": {"Vzz_1e21_V_per_m2": 5.67, "asymmetry": 0.0}}}, "structure": {"cell": {"a": 3.242, "c": 17.683}, "sites": [["Ti", "3a", 0, 0, 0], ["Ti", "3a", 0, 0, 0.2084], ["C", "3a", 0, 0, 0.6005], ["Se", "3a", 0, 0, 0.7702]], "relaxed_in": "r²SCAN", "starting_structure": "a calculated one from the Alexandria database"}, "ground_state": {"method": "r²SCAN", "program": "dft", "energy_above_hull_meV_per_atom": 46, "magnetic_order": "none"}, "notes_on_the_results": {"notes": ["At C and Se, a coarser mesh of k-points may change the gradient by up to a quarter, or by 0.04 × 10²¹ V/m² where it is small.", "The remaining notes are on the crystal's structure and ground state.", "The crystal lies 46 meV per atom above another structure of this formula, one built by analogy with a form of Ti₂CS, in space group P6_3/mmc."]}, "run_times": {"this_property": ["r²SCAN single point with electric field gradients (4 atoms, 19,652 k-points): 25 s on 16 vCPUs (Intel Xeon).", "r²SCAN single point with electric field gradients (4 atoms, 8,000 k-points): 36 s on 4 vCPUs (AMD EPYC).", "Together these used 9.1 vCPU-minutes."]}}